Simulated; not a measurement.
{"formula": "Na2Pb3CeSe6", "space_group": "C2/m", "property": "band gap", "method": {"name": "HSE06, without phonons or spin–orbit coupling, but for the values that name the coupling", "program": "dft", "known_error": "In our three tests on gaps that end in an empty f level, HSE06 without spin–orbit coupling lay 0 to 1.1 eV above the measured optical gap."}, "notes": ["The change that spin–orbit coupling makes to the gap is from HSE06 made self-consistent with it.", "Coordinates of k are in the reciprocal axes of the conventional cell.", "The remaining notes are on the crystal's structure and ground state.", "r²SCAN leaves the 4f electron of trivalent Ce at the Fermi level, which can make an insulator a metal. A partly filled 4f shell has several states in r²SCAN, and a calculation can end in one that is up to 0.1 eV per atom above the lowest."], "caution": "The crystal's structure or ground state is in some doubt; see the notes after the results.", "values": {"band_gap_eV": 1.34, "gap_type": "indirect", "valence_top_at": "zone-boundary point k = (0, 0, 0.5)", "conduction_bottom_at": "zone-boundary point k = (0.5, 0.5, −0.5)", "least_direct_gap_eV": 1.48, "least_direct_gap_at": "zone-boundary point k = (0, 1, 0)", "band_gap_with_spin_orbit_eV": 1.19, "least_direct_gap_with_spin_orbit_eV": 1.31}, "structure": {"cell": {"a": 7.359, "b": 12.691, "c": 7.447, "beta": 108.88}, "sites": [["Na", "4g", 0, 0.1667, 0], ["Pb", "2c", 0, 0, 0.5], ["Pb", "4h", 0, 0.3335, 0.5], ["Ce", "2b", 0, 0.5, 0], ["Se", "4i", 0.2636, 0, 0.2456], ["Se", "8j", 0.2372, 0.3417, 0.2334]], "relaxed_in": "r²SCAN+rVV10", "starting_structure": "a calculated one from the Alexandria database"}, "ground_state": {"method": "r²SCAN+rVV10", "program": "dft", "energy_above_hull_meV_per_atom": 4, "band_gap_eV": 0.65, "band_gap_with_spin_orbit_eV": 0.57, "magnetic_order": "none"}, "notes_on_the_results": {"notes": ["The coupling changes the ground state's gap by at most a third, and on average narrows its direct gaps by under a third of the least one, so the bands are taken not to be inverted by it.", "The remaining notes are on the crystal's structure and ground state.", "Its Ce comes out tetravalent, with no moment, which is doubtful in a compound without N, O, F or Cl: in our tests Ce was trivalent in all 30 such compounds that had a gap and a measured structure, though most of their formulas ask for that. So the real crystal, if it exists, may have moments on Ce, and then a narrower gap or none, whatever the method's usual error."]}, "run_times": {"this_property": ["HSE06 single point with band energies, 3 runs (12 atoms): from 2.9 min (18 k-points, bands at 6 k-points) to 6.8 min (60 k-points, bands at 6 k-points) on 16 vCPUs (Intel Xeon), summing to 15 min.", "HSE06+SOC single point with band energies, 2 runs (12 atoms, 36 k-points): 15 min (bands at 1 k-point) and 18 min (bands at 3 k-points) on 32 vCPUs (Intel Xeon).", "Together these used 21 vCPU-hours."]}}